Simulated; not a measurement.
{"formula": "Rb3LaDy2Te6", "space_group": "C2/m", "property": "electric field gradients and quadrupole couplings", "method": {"name": "r²SCAN+rVV10", "program": "our DFT code", "known_error": "In our tests on 74 crystals, 83 quadrupole couplings of various elements lay typically 10% from the measured ones, and within 25% four times in five, though small ones can be far off."}, "notes": ["The gradients are for atoms at rest. Vzz is the tensor's principal value of largest size. A coupling is the size of eQVzz/h, for the isotope's tabulated quadrupole moment Q (Stone, IAEA, INDC(NDS)-0833, 2021). A site's number counts its element's sites in the structure's order.", "Spin–orbit coupling is left out, which can move the gradients at and beside Te. In our tests it moved some heavy elements' by next to nothing, and Bi's in Bi₂Se₃ by over half.", "Any hyperfine field from the 4f moments of Dy is left out.", "The remaining notes are on the crystal's structure and ground state.", "Dy is calculated as trivalent, with its 4f electrons held in the core, so their moment and levels are left out. Its PAW file is pslibrary's, regenerated with an added f projector that was set by agreement with VASP.", "The ground state leaves out spin–orbit coupling, which may narrow its gap.", "The gap in r²SCAN+rVV10 is typically 20 to 30% too narrow, by our tests."], "structure": {"cell": {"a": 7.889, "b": 13.666, "c": 8.833, "beta": 107.35}, "sites": [["Rb", "2a", 0, 0, 0], ["Rb", "4g", 0, 0.337, 0], ["La", "2d", 0, 0.5, 0.5], ["Dy", "4h", 0, 0.1672, 0.5], ["Te", "4i", 0.2225, 0, 0.7031], ["Te", "8j", 0.2409, 0.3275, 0.7047]], "relaxed_in": "r²SCAN+rVV10", "starting_structure": "a calculated one from the Alexandria database"}, "values": {"sites": {"Rb1": {"Vzz_1e21_V_per_m2": -3.4, "asymmetry": 0.04, "isotope": "87Rb", "quadrupole_coupling_size_MHz": 11.0, "highest_NQR_line_MHz": 5.49}, "Rb2": {"Vzz_1e21_V_per_m2": -3.25, "asymmetry": 0.08, "isotope": "87Rb", "quadrupole_coupling_size_MHz": 10.5, "highest_NQR_line_MHz": 5.24}, "La": {"Vzz_1e21_V_per_m2": 2.14, "asymmetry": 0.11, "Vzz_axis": "at 60° to its shortest bond (to Te)", "isotope": "139La", "quadrupole_coupling_size_MHz": 10.7, "highest_NQR_line_MHz": 2.28}, "Dy": {"Vzz_1e21_V_per_m2": null}, "Te1": {"Vzz_1e21_V_per_m2": -3.38, "asymmetry": 0.38}, "Te2": {"Vzz_1e21_V_per_m2": -3.29, "asymmetry": 0.31}}}, "ground_state": {"method": "r²SCAN+rVV10", "program": "our DFT code", "energy_above_hull_meV_per_atom": 4, "magnetic_order_without_4f_moments": "none"}, "notes_on_the_results": {"notes": ["In 10²¹ V/m², Vzz comes out as +0.37 (asymmetry 0.46) at Dy. That isn't given as a value, since the 4f electrons are frozen as a round shell, which leaves out their own gradient."]}, "run_times": {"this_property": ["Our DFT code, r²SCAN+rVV10 single point with electric field gradients (12 atoms, 100 k-points): 25 s on 16 vCPUs (Intel Xeon)."]}}